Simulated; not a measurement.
{"formula": "K3Tl3CrBr8", "space_group": "C2/m", "property": "effective masses", "method": {"name": "r²SCAN+U+rVV10 without spin–orbit coupling or phonons, as the bare bands' conductivity masses, averaged over each edge's carriers at 300 K", "program": "The DFT code and BoltzTraP2 26.3.1"}, "notes": ["A carrier's mass is the harmonic mean over directions.", "The distance to the next band is the least at one k-point, among the states within 0.1 eV of the edge.", "A density-of-states mass is that of one band with both spins which would hold as many carriers.", "Spin–orbit coupling on its heavy atoms can change the masses markedly.", "The moments are held in their order, which a real crystal may have lost at 300 K. Another order, even of nearly the same energy, can halve or double a heavy mass.", "Values are capped at 50 mₑ. A heavier mass is only rough, and the interpolation's noise can make it far too light.", "These masses can depend strongly on the U, and with the same U two codes differed by a quarter in one of our tests. Real carriers in such a crystal may hop as small polarons, which are left out.", "Coordinates of k are in the reciprocal axes of the conventional cell.", "The remaining notes are on the crystal's structure and ground state.", "In our tests on five chlorides and bromides, the gap in r²SCAN with a U was up to 1.5 eV too narrow.", "r²SCAN+U+rVV10 can choose the wrong magnetic order, or give one to a crystal that really has none.", "With a U, an order of the d orbitals can distort a crystal far more than it really does."], "caution": "Some of these results are doubtful; see the notes after them.", "values": {"electron_mass_mₑ": 4.1, "electron_masses_by_direction_mₑ": {"along c": 2.0, "along b": 4.5, "normal to the bc plane": "over 50"}, "electron_density_of_states_mass_mₑ": 3.4, "effective_density_of_conduction_states_at_300_K_per_cm3": 1.6e+20, "conduction_bottom_at": "near k = (0.01, 0.45, −0.5)", "distance_to_the_next_conduction_band_of_its_spin_eV": 1.4, "distance_to_the_conduction_bottom_of_the_other_spin_eV": 1.43, "hole_mass_mₑ": 12, "hole_masses_by_direction_mₑ": {"at 21° from [101]": 7.1, "along b": 16, "at 13° from [10−1]": 19}, "hole_density_of_states_mass_mₑ": 4.6, "effective_density_of_valence_states_at_300_K_per_cm3": 2.4e+20, "valence_top_at": "Γ", "distance_to_the_next_valence_band_of_its_spin_eV": 0.72, "distance_to_the_valence_top_of_the_other_spin_eV": 0.96}, "structure": {"cell": {"a": 15.812, "b": 9.115, "c": 9.228, "beta": 124.68}, "sites": [["K", "2a", 0, 0, 0], ["K", "4e", 0.25, 0.25, 0], ["Tl", "2d", 0, 0.5, 0.5], ["Tl", "4f", 0.25, 0.25, 0.5], ["Cr", "2b", 0, 0.5, 0], ["Br", "4i", 0.2475, 0, 0.2418], ["Br", "4i", 0.2664, 0, 0.7695], ["Br", "8j", 0.0018, 0.2981, 0.8029]], "relaxed_in": "r²SCAN+U+rVV10 (U = 1 eV on Cr)", "starting_structure": "a calculated one from the Alexandria database"}, "ground_state": {"method": "r²SCAN+U+rVV10", "program": "dft", "energy_above_hull_meV_per_atom": 48, "magnetic_order": "ferromagnetic", "kind_of_order_is_decided_in_this_method": false}, "notes_on_the_results": {"notes": ["Electrons, whose edge lies at a point near k = (0.01, 0.45, −0.5): 2.02 mₑ along c, 4.52 along b and 53 normal to the bc plane, with a harmonic mean of 4.08. Their density-of-states mass, that of one band with both spins which would hold as many carriers as all their valleys do, is 3.42 mₑ. At the edge's own wavevector, the next band of its spin lies 1.95 eV higher. Among the states within 0.1 eV of the edge, that vertical distance falls to about 1.40 eV. The other spin's edge lies about 1.43 eV higher.", "The gap of these bands, 1.37 eV, is well under HSE06's, 2.87, but HSE06 can overstate the gaps of such compounds, so either may be the nearer.", "The remaining notes are on the crystal's structure and ground state.", "The crystal's relaxation began in space group R-3m with 15 atoms in the primitive cell, and didn't keep that symmetry.", "The magnetic order is undecided, since the lowest states are too close to rank with confidence. The spins lie 9.1 Å or more apart and hardly couple, so they would be paramagnetic at all but the lowest temperatures.", "The gap depends on the order: in r²SCAN+U+rVV10 and on the same k-points, another state, with opposed spins and no net moment, has a gap that is 0.10 eV wider."], "on_the_method": {"known_error": "We have no test on magnets or on bands as narrow as its electrons' and holes', whose masses depend strongly on the functional and the U, and whose real carriers often hop as small polarons."}}, "run_times": {"this_property": ["r²SCAN+U+rVV10 single point with band energies, 5 runs (15 atoms, 4×4×4 k-mesh, spin-polarised): from 28 s (bands at 37 k-points) to 2.5 min (bands at 320 k-points) on 16 vCPUs (Intel Xeon), summing to 7.6 min.", "BoltzTraP2, band interpolation and Boltzmann transport (15 atoms, 2 bands, 255 irreducible k-points): 4 s on 4 vCPUs (Intel Xeon).", "Together these used 2.0 vCPU-hours."]}}